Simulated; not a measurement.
{"molecule": "Li(dmae)", "what": "The cross section and rate for the ionisation of (2-dimethylaminoethoxo)lithium by electrons, with its polarisability, in the gas", "formula": "C4H10LiNO", "ligands": {"dmae": "2-dimethylaminoethoxo"}, "about": "Each species is calculated as one molecule in vacuum, in its lowest form found. Molecules are chosen to fill series, and some have never been made.", "series": ["The ions of M(dmae), in the gas", "The ions of LiX, in the gas"], "method": {"structure": "The lowest form found of the neutral, a singlet, from starts that the learned potential OrbMol-v2 proposed. It was relaxed in ωB97X-D3(BJ), in PySCF.", "cross_section": "The binary-encounter-Bethe (BEB) model of Kim and Rudd (Phys. Rev. A 50, 3954), a formula with no fitted constant, on the binding and kinetic energies of Hartree–Fock orbitals from PySCF 2.15.1. Those are in def2-TZVP. The level with the largest share (99%) of the orbital that ωB97X-D3(BJ)'s ion lacks is moved to ωB97M-V's vertical ionisation energy, as is any that lies above that, and the others keep Hartree–Fock's energies, which are often too deep. The rates depend strongly on those levels, so they're rougher than the peak. It's the total over all the ions that a collision gives, but leaves out excitation followed by autoionisation. Orbitals of like energies are listed together.", "on_G₀W₀'s_levels": "The same sum, on ωB97X-D3(BJ)'s orbitals in that basis, with their binding energies from PySCF's G₀W₀ (density-fitted, by analytic continuation), and with no level moved. Each estimates a band of the photoelectron spectrum, without spin–orbit coupling, though beyond about 20 eV a real band often breaks up into satellites. Levels that DFT puts deeper than 40 eV only keep DFT's energies, and are marked so. A level's make-up is Löwdin's, in the free atoms' orbitals.", "dipole_and_polarisability": "ωB97M-V without its VV10 term, in PySCF, with all electrons in x2c-TZVPPall and diffuse functions. The polarisability is the electronic part alone, from the dipole in small static fields."}, "checks_against_measurements": ["On 13 measured peak cross sections of main-group molecules (etchants, CO2 and halides of Si, Ga, Ge and Sn), BEB on Hartree–Fock's levels is off by a mean of 1.54 Å² (20.6%), and it misses the limits that were set beforehand (20% in values, 50% in their differences, and 85% of those with the right sign). Its mean signed error is -9.8%, and its largest is 3.71 Å². Its differences between related molecules are 38% off, and 10 of the 11 that are clearly not zero have the right sign. On those 13, BEB on G₀W₀'s levels is off by 22.7%, and misses the limits too. On 7 more (alcohols, oxides of nitrogen and C2H2), which are too few to judge, the two are off by 12.5% and 20.6%, or 16.1% and 19.5% with a rough value for SiMe4.", "The rates, and the cross sections away from the peak, aren't checked.", "On 240 measured photoelectron bands up to 20 eV, of 50 small closed-shell molecules with no metal (matched in order), G₀W₀ is off by a mean of 0.24 eV (1.6%) and at most 1.0 eV, which passes the limit of 3% that was set beforehand. On 58 measured first bands of closed shells, many with heavy atoms, G₀W₀ is off by a mean of 0.15 eV (1.3%) and at most 0.5 eV, which passes the limit of 3% that was set beforehand. Radicals' aren't checked.", "On 16 measured polarisabilities (of hydrides, halides, three metallocenes and OsO4), ωB97M-V is off by a mean of 0.31 Å³ (3.6%), which passes the limit of 6% that was set beforehand, as do its trends. It had no case like this one, so this counts as unchecked."], "vertical_ionisation_energy_eV": {"ωB97M-V": 7.65, "PBE0-D3(BJ)": 7.51, "r²SCAN-D4": 7.48, "B2GP-PLYP-D3(BJ)": 7.71, "CCSD(T)": 7.77}, "Hartree–Fock_orbitals_[binding_eV,kinetic_eV,electrons]": [[9.0, 51.6, 2, "moved to the ionisation energy"], [9.5, 56.6, 2], [10.9, 42.1, 2], [13.2, 42.5, 4], [13.7, 42.2, 2], [14.4, 31.4, 2], [14.9, 32.2, 2], [15.3, 28.4, 2], [15.7, 30.3, 2], [17.0, 32.8, 2], [17.9, 28.3, 4], [20.8, 39.0, 2], [23.2, 40.2, 2], [26.4, 38.6, 4], [32.9, 65.2, 2], [34.0, 48.0, 2], [64.8, 97.7, 2], [306.0, 436.0, 8], [423.9, 601.9, 2], [555.5, 794.5, 2]], "BEB_cross_section_Å²": {"8 eV": 0.0601, "10 eV": 0.484, "12 eV": 1.14, "15 eV": 2.43, "20 eV": 5.64, "30 eV": 10.7, "50 eV": 15.0, "70 eV": 16.1, "100 eV": 15.8, "200 eV": 12.8, "500 eV": 7.57, "1000 eV": 4.61}, "its_peak": {"eV": 78, "Å²": 16.2}, "BEB_rate_coefficient_for_Maxwellian_electrons_m³_per_s": {"kT = 2 eV": {"value": 6.4e-16, "with_the_methods'_highest_and_lowest_ionisation_energies": [6e-16, 6.9e-16]}, "kT = 3 eV": {"value": 4e-15, "with_the_methods'_highest_and_lowest_ionisation_energies": [3.8e-15, 4.2e-15]}, "kT = 5 eV": {"value": 2.2e-14, "with_the_methods'_highest_and_lowest_ionisation_energies": [2.2e-14, 2.3e-14]}, "kT = 10 eV": {"value": 1.1e-13, "with_the_methods'_highest_and_lowest_ionisation_energies": [1.1e-13, 1.1e-13]}}, "on_G₀W₀'s_levels": {"G₀W₀_levels_[binding_eV,kinetic_eV,electrons,make-up]": [[7.8, 53.3, 2, "79% O 2p"], [8.1, 59.1, 2, "79% O 2p"], [9.9, 43.2, 2, "62% N 2p, 22% H 1s"], [12.1, 48.4, 2, "45% O 2p, 28% C 2p"], [12.4, 39.3, 2, "44% C 2p, 26% H 1s"], [12.7, 41.2, 2, "56% C 2p"], [13.8, 32.2, 4, "56% C 2p, 32% H 1s"], [14.6, 29.8, 4, "58% C 2p, 32% H 1s"], [15.9, 33.9, 2, "48% C 2p, 23% H 1s"], [16.5, 30.2, 2, "52% C 2p, 22% H 1s"], [16.6, 27.2, 2, "51% C 2p, 22% H 1s"], [18.6, 40.0, 2, "28% C 2p, 27% H 1s"], [20.7, 41.4, 2, "29% H 1s, 26% C 2s"], [23.3, 40.0, 4, "45% C 2s, 26% H 1s"], [27.7, 65.9, 2, "55% O 2s"], [29.1, 47.1, 2, "40% N 2s, 27% C 2s"], [55.8, 97.5, 2, "99% Li 1s", "DFT's"], [280.0, 435.5, 8, "99% C 1s", "DFT's"], [392.8, 601.4, 2, "100% N 1s", "DFT's"], [519.3, 793.9, 2, "100% O 1s", "DFT's"]], "BEB_cross_section_Å²": {"8 eV": 0.0282, "10 eV": 0.647, "12 eV": 1.47, "15 eV": 3.27, "20 eV": 7.07, "30 eV": 12.6, "50 eV": 17.2, "70 eV": 18.2, "100 eV": 17.8, "200 eV": 14.2, "500 eV": 8.35, "1000 eV": 5.07}, "its_peak": {"eV": 74, "Å²": 18.3}, "BEB_rate_coefficient_for_Maxwellian_electrons_m³_per_s": {"kT = 2 eV": 8.3e-16, "kT = 3 eV": 5.1e-15, "kT = 5 eV": 2.8e-14, "kT = 10 eV": 1.3e-13}, "agreement": "Its first level, at 7.82 eV, is 2% above ωB97M-V's vertical ionisation energy. Its peak is 13% above that on Hartree–Fock's levels, and its rate at kT = 3 eV is 29% above theirs."}, "in_ωB97M-V": {"dipole_moment_D": 5.55, "mean_polarisability_Å³": 10.9}, "atoms_in_ωB97X-D3(BJ)_Å": "Li 0.000 0.000 0.000; O 0.681 0.997 -1.193; C 1.696 0.319 -1.823; C 2.209 -0.859 -0.968; N 1.089 -1.662 -0.414; C 0.362 -2.355 -1.482; C 1.579 -2.625 0.570; H 2.590 0.952 -2.035; H 1.395 -0.082 -2.824; H 2.905 -1.515 -1.535; H 2.761 -0.453 -0.103; H 1.019 -3.052 -2.038; H -0.469 -2.935 -1.050; H -0.049 -1.624 -2.192; H 2.287 -3.351 0.122; H 2.100 -2.097 1.383; H 0.736 -3.188 1.001", "run_times": ["ωB97X-D3(BJ) relaxations of a neutral species, with its vibrations, and its single points in four functionals and with spin–orbit coupling, and its ions at that structure, its Hartree–Fock orbitals and its dipole in small fields, in PySCF (17 atoms): 630 s on 8 vCPUs (AMD EPYC).", "ωB97X-D3(BJ) single points of a neutral and its cation, with the neutral's Hartree–Fock orbitals and G0W0 levels, in PySCF (17 atoms): 81 s on 4 vCPUs (AMD EPYC)."]}